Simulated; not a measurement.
{"formula": "VOCl", "space_group": "Pmmn", "property": "relaxed structure and ground state", "method": {"name": "r²SCAN+D3", "program": "dft", "in_general": "The crystal is relaxed with density functional theory in a plane-wave PAW code, using r²SCAN+D3, with spin. That is r²SCAN, a meta-GGA functional, with the D3(BJ) correction for dispersion forces. DFT starts from a learned potential's guess (PET-MAD or PET-OMat) where that lies near the starting structure, and from the starting structure too where the guess goes far. A few collinear magnetic orders are tried wherever a moment survives, and the relaxation keeps the starting symmetry unless such an order lowers it. All this is at 0 K, for perfectly ordered crystals, without zero-point energy, spin–orbit coupling or a Hubbard U. D3 adds an attraction between pairs of atoms, whose strength goes by their elements and their numbers of neighbours. It is used with Becke–Johnson damping and without its three-body term. D4 has one, but its pair terms differ too, since they depend on charges and have other fitted numbers. In the binding between layers, chains or molecules, that difference outweighed the triples in about half of 38 crystals that we compared. For some elements the pairs' strength can change abruptly with the number of neighbours, which put steps of up to 75 meV per atom in the energies of their measured crystals as we scaled the cells. Such steps turned up with Cr, Mn, Fe, Co, Ni, Ge, Mo, Tc, Ru, Pd, In, Sn, W, Re, Tl and Pb, though seldom with some of them."}, "values": {"volume_Å3_per_atom": 16.24, "density_g_per_cm3": 3.49, "formation_energy_eV_per_atom": -2.22, "band_gap_eV": 0.87, "least_direct_gap_eV": 0.94, "magnetic_order": "antiferromagnetic", "net_spin_moment_μB_per_formula_unit": 0.0, "largest_atomic_spin_moment_μB": 1.48}, "structure": {"origin_choice": 2, "cell": {"a": 3.291, "b": 3.746, "c": 7.903}, "sites": [["V", "2a", 0.25, 0.25, 0.1164], ["O", "2b", 0.25, 0.75, 0.0471], ["Cl", "2b", 0.25, 0.75, 0.6692]], "relaxed_in": "r²SCAN+D3", "starting_structure": "a measured one from the Crystallography Open Database", "before_relaxation": {"space_group": "Pmmn", "origin_choice": 2, "cell": {"a": 3.3, "b": 3.78, "c": 7.91}, "sites": [["V", "2a", 0.25, 0.25, 0.1148], ["O", "2b", 0.25, 0.75, 0.0458], ["Cl", "2b", 0.25, 0.75, 0.6721]]}}, "measured": ["Measured at an unlisted temperature: a = 3.300 Å, b = 3.780 Å and c = 7.910 Å (Haase and Brauer, Acta Crystallographica B 31, 2521, 1975; COD 2106692). The relaxed volume is 1.3% smaller. In the measured cell, the relaxed fractional coordinates put every atom within 0.03 Å of its measured place."], "notes_on_the_results": {"notes": ["Relaxed VOCl: space group Pmmn, 6 atoms in the primitive cell, 16.24 Å³ per atom, 3.49 g/cm³", "Neighbours: V has 4 O (2 at 1.95 and 2 at 2.09 Å) and 2 Cl at 2.36 Å [VO₄Cl₂ octahedron, angles 80 to 104°]. O has 4 V (2 at 1.95 and 2 at 2.09 Å). Cl has 2 V at 2.36 Å (88° apart). The shortest V–V distance is 3.10 Å.", "The strongest bonds, judged by their lengths, form layers, and the shortest contact between those is Cl–Cl at 3.66 Å.", "DFT ends in this structure both from the starting structure and from a learned potential's guess.", "Formation energy: −2.220 eV per atom, from bcc V (space group Im-3m), O₂ molecules and Cl₂ molecules.", "Magnetism: antiferromagnetic, with no net moment. Spins are opposed in half of the V–V pairs at 3.10 Å and in all at 3.29 Å. The spins form alternating (110) layers, 2.5 Å apart. The pairs that O bridges at over 140° are V–O–V at 3.75 Å (147°), all opposed. The moments within atomic spheres, whose radii are about 0.4 of each atom's shortest bond and so grow with it, are V ±1.48 μB.", "This is the lowest state found from eight collinear starts. On the structure relaxed from parallel spins, rougher runs with fewer k-points give the states these energies in meV per V, by the share of V–V pairs that are opposed: this order (half at 3.11 Å, all at 3.32 Å, all at 3.74 Å and half at 6.54 Å), −15.1; half at 3.11 Å, none at 3.32 Å, all at 3.74 Å and half at 6.54 Å, −6.4; half at 3.11 Å, all at 3.32 Å, none at 3.74 Å and half at 6.54 Å, −0.9; parallel, 0. With each relaxed and with the full k-points, this state lies 19.0 meV per V below parallel spins. The list leaves out further states, from +0.1 up.", "This order strains the crystal by up to 0.4%, which is averaged out in the structure above.", "Band gap (r²SCAN+D3): 0.87 eV, indirect. The least direct gap is 0.94 eV. That is in the zone of the magnetic cell, which is twice as large as the crystal's primitive cell and folds its bands."]}, "run_times": {"this_calculation": ["r²SCAN+D3 single point, 13 runs: from 3 s (6 atoms, 120 k-points, light settings) to 33 s (6 atoms, 480 k-points, spin-polarised) on 4 vCPUs, summing to 1.9 min.", "r²SCAN+D3 relaxation, 5 runs (spin-polarised): from 5 s (6 atoms, 360 k-points, 2 steps) to 14 s (6 atoms, 432 k-points, 2 steps) on 16 vCPUs, summing to 48 s.", "r²SCAN+D3 relaxation, 2 runs (6 atoms, spin-polarised): 8 s (196 k-points, 2 steps) and 22 s (100 k-points, 4 steps) on 4 vCPUs.", "r²SCAN+D3 single point with band energies, 3 runs (12 atoms, 216 k-points, spin-polarised): from 6 s (bands at 25 k-points) to 13 s (bands at 209 k-points) on 16 vCPUs (AMD EPYC), summing to 27 s.", "s-dftd3, D3 dispersion energies at several volumes (6 atoms): 1 s on 4 vCPUs (AMD EPYC).", "Together these used 30 vCPU-minutes."]}}